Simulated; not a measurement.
{"material": "amorphous SiO₂/largely crystalline HfO₂ with an oxide layer of 50% La and 50% Pr", "family": "dipole layers between amorphous silica and largely crystalline hafnia", "design": {"dopant": "Pr", "codopant": "La", "share": 50}, "added_cations_1e14_per_cm2": {"La": 3.63, "Pr": 3.63}, "method": "Learned potentials made this structure. NEP89 quenched the two films, and PET-MAD relaxed them, and then, with every mass set to 25 u, melted the middle of the stack at 5000 K, held it at 3200 K for 4.5 ps, cooled it to 1400 K in 9 ps and then to 100 K, and relaxed it. r²SCAN in our DFT code at 500 eV (PAW, Γ point, dipole correction) then relaxed it for up to 12 steps, towards 0.12 eV/Å. Atoms tagged 0 stayed where the potentials put them, and those tagged 2 moved as one body. The undoped stacks' and crystalline oxides' values were calculated beforehand in our DFT code, with the same PAW files. A threshold shift is the vacuum step of a blank, which is the same stack with a layer of HfO₂, less this stack's. The learned potential is poor for open 4f shells, so it melted La in place of Pr, and only the DFT relaxation tells the two apart. There Pr is trivalent, with its 4f electrons held in the core, so their levels are left out of the gap.", "check_against_measurements": "This method missed its check: for six elements, differences between mean shifts were 0.32 V off, where 0.25 was allowed and predicting no change gives 0.44. That supports a large change's direction, and not its size. The other quantities are unchecked. No measured shift was compared for Pr.", "limits": "There is no silicon channel, gate metal or fixed charge, and the layer was put at the interface by hand. The potentials have no explicit long-range electrostatics. PET-MAD's energies favour large dipoles more than r²SCAN's do, so it probably exaggerates differences between layers. The slab's free faces can set its gap. The melt's height is fixed by an assumed volume for each oxide, which the added thickness mostly repeats.", "note": "This is one small glass. Its step scatters from glass to glass by 0.6 to 1.2 V, depending on the layer, so only the mean of many is a prediction. A state's shares are as our DFT code divides it among the atoms, and another division would give other shares.", "caution": "Some of these results are doubtful; see the notes after them.", "zero_of_the_shifts": "The blank only adds HfO₂ to HfO₂, which should shift nothing, yet its vacuum step lies 0.26 ± 0.05 V from that of the stack with no layer, for an unknown cause. So the zero of these shifts is unsure by about that much, and those from the blank were mostly more negative than the measured ones.", "threshold_shift_of_all_cells_V": {"mean": -0.665, "standard_error": 0.074, "cells": 126, "mean_from_the_stack_with_no_layer": -0.4}, "r2SCAN": {"vacuum_step_hafnia_less_silica_eV": -1.446, "slab_gap_eV": 3.927, "highest_filled_state_shares": {"O": 0.95, "Si": 0.02, "Hf": 0.01, "Pr": 0.01, "La": 0.02}, "lowest_empty_state_shares": {"O": 0.44, "Si": 0.0, "Hf": 0.45, "Pr": 0.1, "La": 0.02}, "threshold_shift_V": 0.344, "largest_force_left_eV_per_angstrom": 0.039, "dopants": {"La": {"effective_coordination_number": 5.28, "oxygen_bond_angstrom": 2.416, "share_of_its_oxygens_on_Si": 0.38, "share_of_its_oxygens_on_Hf": 0.71}, "Pr": {"effective_coordination_number": 5.76, "oxygen_bond_angstrom": 2.429, "share_of_its_oxygens_on_Si": 0.19, "share_of_its_oxygens_on_Hf": 0.81}}, "Si_O_Si_bridges": 43, "oxygens_on_one_Si": 10, "O_O_bonds": 0}, "structure_from_the_learned_potentials": {"cell_angstrom": [10.5, 10.5, 29.0], "elements": "O Si O Si O O Si Si O Si O Si O O O O Si O O O O Si Si O O O Si O O O O O Si O O O O Si O O O O Si O O Si Si Si O O O Si O O Si O O O O O O Si Si O O O O O Si Si Si Si O O O O O Hf O Hf O Hf O O O O Hf O O O Hf O O O Hf Hf O O O O O Hf O O O Hf O O O O O Hf Hf Hf Hf Hf Hf O O Hf O O O O Hf Hf O Hf O O Hf O Hf O O O O Hf Hf Hf O O O O Pr La O O O La O O O O O O O Pr Pr Pr O O La La", "tags": "11000111100000111010100001100110101010001001010000001100100111111111110012121112111122121221121111122122122212211212212221221212222211112212121111111111111111111111", "positions_angstrom": [[2.439, 6.995, 11.875], [6.85, 4.827, 11.762], [5.775, 4.204, 5.324], [0.482, 7.724, 5.967], [7.397, 4.171, 7.334], [2.72, 3.618, 9.733], [6.067, 0.749, 10.005], [2.396, 8.611, 12.002], [4.874, 6.75, 13.349], [7.151, 4.893, 5.887], [1.87, 5.605, 8.202], [2.647, 4.184, 8.213], [4.549, 8.046, 6.225], [10.038, 4.964, 7.198], [6.607, 2.16, 9.325], [6.073, 5.434, 10.462], [6.066, 6.847, 9.713], [0.224, 9.252, 5.423], [7.506, 7.646, 9.518], [6.677, 8.81, 7.338], [8.232, 4.316, 11.069], [1.114, 0.074, 5.875], [10.056, 5.0, 5.567], [2.691, 8.866, 8.128], [0.391, 0.531, 7.243], [4.02, 4.374, 15.581], [5.148, 2.204, 12.454], [0.072, 7.45, 7.542], [1.223, 1.496, 5.094], [10.057, 5.929, 9.65], [1.369, 1.633, 11.213], [8.544, 4.627, 5.063], [3.198, 9.981, 9.289], [0.797, 4.043, 5.087], [3.727, 2.343, 11.644], [3.434, 2.932, 5.378], [7.239, 10.169, 9.824], [5.918, 7.465, 6.856], [4.088, 4.281, 7.477], [10.306, 6.548, 5.085], [5.821, 3.69, 12.327], [8.363, 1.619, 7.428], [0.286, 5.98, 8.223], [0.046, 3.623, 10.73], [2.669, 10.062, 5.928], [9.261, 1.663, 13.419], [9.507, 0.617, 8.051], [7.537, 9.067, 8.683], [5.611, 6.534, 8.148], [2.092, 7.518, 5.915], [8.942, 9.605, 8.156], [4.738, 3.371, 6.281], [9.311, 1.383, 11.825], [9.927, 1.337, 9.416], [7.131, 2.637, 7.818], [1.788, 3.089, 7.34], [10.053, 5.873, 12.247], [5.706, 2.26, 7.051], [6.842, 6.506, 5.919], [6.151, 2.92, 16.327], [4.816, 10.332, 9.41], [10.366, 2.011, 10.787], [5.141, 8.077, 12.388], [5.209, 7.784, 10.751], [7.34, 5.857, 12.891], [3.864, 9.063, 12.643], [5.927, 1.074, 11.586], [2.767, 1.065, 9.189], [2.674, 2.132, 10.417], [9.716, 5.0, 10.947], [1.808, 2.898, 5.703], [3.081, 8.616, 6.563], [7.383, 8.65, 15.877], [2.016, 8.92, 23.933], [3.621, 5.66, 18.337], [5.516, 8.918, 23.929], [3.117, 8.806, 18.379], [0.336, 6.097, 19.831], [4.687, 0.466, 16.773], [3.767, 2.52, 23.495], [5.382, 5.031, 20.319], [7.627, 0.942, 19.675], [7.142, 5.275, 15.397], [8.972, 7.236, 14.61], [3.769, 3.99, 22.104], [7.268, 3.989, 22.113], [5.689, 4.915, 16.651], [2.025, 6.477, 23.878], [2.21, 2.598, 19.912], [0.266, 3.993, 22.117], [7.266, 2.516, 23.5], [1.652, 7.752, 20.122], [5.721, 0.193, 20.142], [9.016, 6.476, 23.885], [3.527, 7.12, 19.777], [0.438, 1.647, 19.861], [0.374, 4.412, 18.636], [7.783, 7.517, 18.298], [2.204, 5.313, 20.347], [2.02, 3.669, 23.925], [7.27, 1.264, 21.914], [6.664, 7.086, 14.575], [3.774, 6.518, 21.919], [0.259, 1.267, 21.919], [7.438, 0.313, 17.854], [5.519, 5.107, 22.401], [0.264, 9.238, 22.12], [7.269, 6.516, 21.923], [9.577, 5.587, 16.647], [3.765, 9.238, 22.113], [9.014, 3.667, 23.933], [9.007, 4.018, 17.916], [3.686, 4.044, 19.667], [3.768, 7.769, 23.506], [4.251, 2.243, 15.932], [0.266, 7.772, 23.513], [9.016, 5.108, 22.409], [1.728, 10.436, 20.275], [5.518, 1.224, 23.865], [7.266, 7.768, 23.509], [3.765, 1.263, 21.914], [9.203, 10.475, 20.267], [7.268, 9.236, 22.115], [5.518, 6.474, 23.879], [9.138, 7.65, 16.706], [0.265, 2.52, 23.503], [7.086, 4.828, 18.259], [5.517, 10.352, 22.396], [0.268, 6.519, 21.928], [9.014, 8.919, 23.937], [2.015, 10.355, 22.402], [5.514, 3.666, 23.926], [7.053, 6.293, 19.7], [5.372, 6.922, 16.207], [10.456, 7.388, 18.411], [8.931, 5.497, 20.236], [2.014, 1.228, 23.87], [9.015, 10.356, 22.403], [1.121, 9.115, 18.634], [2.019, 5.109, 22.403], [4.217, 2.964, 18.134], [9.012, 1.225, 23.876], [1.365, 5.246, 14.572], [5.462, 7.641, 19.649], [3.723, 0.74, 19.14], [1.873, 4.648, 16.601], [9.295, 2.661, 16.552], [1.045, 9.044, 12.784], [2.449, 9.37, 10.56], [7.247, 1.033, 15.622], [4.892, 1.817, 14.002], [6.574, 8.57, 13.013], [8.998, 2.496, 19.427], [2.252, 2.352, 16.129], [0.058, 2.468, 13.952], [7.974, 2.514, 13.88], [9.178, 0.198, 14.18], [0.458, 0.935, 15.831], [9.406, 8.388, 12.77], [5.81, 8.859, 17.573], [0.823, 0.678, 18.167], [0.057, 9.124, 16.718], [9.311, 4.724, 14.335], [2.977, 5.258, 13.054]]}, "structure_after_r2SCAN": {"cell_angstrom": [10.5, 10.5, 29.0], "elements": "O Si O Si O O Si Si O Si O Si O O O O Si O O O O Si Si O O O Si O O O O O Si O O O O Si O O O O Si O O Si Si Si O O O Si O O Si O O O O O O Si Si O O O O O Si Si Si Si O O O O O Hf O Hf O Hf O O O O Hf O O O Hf O O O Hf Hf O O O O O Hf O O O Hf O O O O O Hf Hf Hf Hf Hf Hf O O Hf O O O O Hf Hf O Hf O O Hf O Hf O O O O Hf Hf Hf O O O O Pr La O O O La O O O O O O O Pr Pr Pr O O La La", "tags": "11000111100000111010100001100110101010001001010000001100100111111111110012121112111122121221121111122122122212211212212221221212222211112212121111111111111111111111", "positions_angstrom": [[2.373, 6.935, 11.781], [6.782, 4.755, 11.674], [5.775, 4.204, 5.324], [0.482, 7.724, 5.967], [7.397, 4.171, 7.334], [2.697, 3.602, 9.732], [6.052, 0.743, 9.972], [2.324, 8.542, 11.976], [4.791, 6.652, 13.263], [7.151, 4.893, 5.887], [1.87, 5.605, 8.202], [2.647, 4.184, 8.213], [4.549, 8.046, 6.225], [10.038, 4.964, 7.198], [6.594, 2.163, 9.317], [6.0, 5.403, 10.407], [6.038, 6.844, 9.707], [0.224, 9.252, 5.423], [7.486, 7.645, 9.53], [6.677, 8.81, 7.338], [8.167, 4.253, 10.968], [1.114, 0.074, 5.875], [10.056, 5.0, 5.567], [2.691, 8.866, 8.128], [0.391, 0.531, 7.243], [3.891, 4.062, 15.456], [5.138, 2.118, 12.423], [0.072, 7.45, 7.542], [1.223, 1.496, 5.094], [10.017, 5.889, 9.621], [1.357, 1.614, 11.221], [8.544, 4.627, 5.063], [3.18, 9.968, 9.294], [0.797, 4.043, 5.087], [3.723, 2.284, 11.607], [3.434, 2.932, 5.378], [7.233, 10.179, 9.794], [5.918, 7.465, 6.856], [4.088, 4.281, 7.477], [10.306, 6.548, 5.085], [5.78, 3.621, 12.285], [8.363, 1.619, 7.428], [0.286, 5.98, 8.223], [0.018, 3.599, 10.794], [2.669, 10.062, 5.928], [9.142, 1.469, 13.337], [9.507, 0.617, 8.051], [7.537, 9.067, 8.683], [5.611, 6.534, 8.148], [2.092, 7.518, 5.915], [8.942, 9.605, 8.156], [4.738, 3.371, 6.281], [9.257, 1.287, 11.734], [9.962, 1.373, 9.377], [7.131, 2.637, 7.818], [1.788, 3.089, 7.34], [9.934, 5.852, 12.189], [5.706, 2.26, 7.051], [6.842, 6.506, 5.919], [6.025, 2.624, 16.25], [4.798, 10.331, 9.388], [10.352, 1.98, 10.79], [5.066, 8.017, 12.365], [5.162, 7.776, 10.722], [7.278, 5.801, 12.773], [3.782, 8.978, 12.656], [5.933, 1.012, 11.556], [2.73, 1.044, 9.172], [2.653, 2.104, 10.401], [9.647, 4.958, 10.899], [1.808, 2.898, 5.703], [3.081, 8.616, 6.563], [7.279, 8.405, 15.818], [1.868, 8.493, 23.754], [3.467, 5.269, 18.178], [5.369, 8.491, 23.75], [3.031, 8.458, 18.25], [0.198, 5.709, 19.652], [4.572, 0.126, 16.644], [3.619, 2.094, 23.316], [5.245, 4.609, 20.146], [7.49, 0.576, 19.524], [6.978, 5.015, 15.188], [8.862, 6.994, 14.567], [3.622, 3.563, 21.925], [7.121, 3.562, 21.934], [5.577, 4.633, 16.468], [1.877, 6.05, 23.699], [2.06, 2.211, 19.803], [0.118, 3.566, 21.938], [7.118, 2.089, 23.321], [1.523, 7.361, 19.96], [5.569, -0.222, 19.944], [8.868, 6.049, 23.706], [3.394, 6.735, 19.612], [0.3, 1.267, 19.698], [0.238, 4.027, 18.464], [7.673, 7.201, 18.214], [2.05, 4.918, 20.179], [1.872, 3.242, 23.746], [7.123, 0.837, 21.735], [6.555, 6.906, 14.509], [3.627, 6.092, 21.74], [0.111, 0.84, 21.74], [7.299, -0.028, 17.713], [5.371, 4.681, 22.222], [0.116, 8.812, 21.94], [7.122, 6.09, 21.744], [9.399, 5.225, 16.517], [3.617, 8.812, 21.934], [8.867, 3.241, 23.754], [8.86, 3.644, 17.777], [3.535, 3.661, 19.507], [3.62, 7.343, 23.327], [4.128, 1.921, 15.851], [0.118, 7.345, 23.334], [8.869, 4.682, 22.23], [1.571, 10.034, 20.115], [5.37, 0.798, 23.686], [7.119, 7.342, 23.33], [3.618, 0.837, 21.734], [9.049, 10.069, 20.087], [7.121, 8.809, 21.936], [5.37, 6.048, 23.7], [9.014, 7.349, 16.614], [0.117, 2.094, 23.324], [6.953, 4.507, 18.078], [5.37, 9.925, 22.217], [0.121, 6.092, 21.748], [8.867, 8.493, 23.758], [1.867, 9.929, 22.223], [5.366, 3.24, 23.747], [6.919, 5.925, 19.537], [5.267, 6.662, 16.125], [10.36, 7.019, 18.238], [8.796, 5.096, 20.05], [1.867, 0.802, 23.691], [8.867, 9.929, 22.224], [1.024, 8.742, 18.477], [1.872, 4.682, 22.224], [4.031, 2.54, 18.002], [8.865, 0.799, 23.697], [1.254, 5.054, 14.426], [5.324, 7.238, 19.512], [3.538, 0.38, 18.994], [1.723, 4.291, 16.422], [9.167, 2.24, 16.467], [0.974, 8.956, 12.759], [2.426, 9.36, 10.561], [7.098, 0.718, 15.484], [4.856, 1.621, 13.926], [6.493, 8.482, 13.011], [8.86, 2.126, 19.303], [2.128, 2.011, 15.956], [-0.072, 2.258, 13.909], [7.836, 2.296, 13.769], [9.062, -0.027, 14.041], [0.329, 0.615, 15.699], [9.33, 8.182, 12.728], [5.694, 8.575, 17.534], [0.771, 0.329, 18.011], [-0.064, 8.81, 16.581], [9.189, 4.522, 14.208], [2.901, 5.154, 12.943]]}, "notes_on_the_results": {"known_limit": "Where our DFT code holds a lanthanide's 4f shell in the core, it uses pslibrary's PAW files with an added f projector. That projector was set by agreement with VASP, so a repeat in VASP isn't wholly independent. "}, "run_times": ["melt and quench of 2 cells with the learned potential PET-MAD, 64 runs (164 atoms): 2,612 to 6,873 s each on 4 vCPUs (AMD EPYC, Intel Xeon).", "r²SCAN relaxation in our DFT code, 126 runs (164 atoms): 172 to 1,145 s each on 16 vCPUs (AMD EPYC, Intel Xeon).", "HSE06 single point in our DFT code, 4 runs (164 atoms): 485 to 807 s each on 16 vCPUs (AMD EPYC, Intel Xeon)."]}